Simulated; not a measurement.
{"formula": "Ca4H5Si3B5O20", "space_group": "P1", "property": "effective masses", "method": {"name": "r²SCAN without spin–orbit coupling or phonons, as the bare bands' conductivity masses, averaged over each edge's carriers at 300 K", "program": "The DFT code and BoltzTraP2 26.3.1", "known_error": "We have no test on bands as narrow as its holes', whose masses depend strongly on the functional, and whose real carriers often hop as small polarons, while in our tests the electrons' masses of 12 semiconductors were 8% off HSE06's."}, "notes": ["A carrier's mass is the harmonic mean over directions.", "The distance to the next band is the least at one k-point, among the states within 0.1 eV of the edge.", "A density-of-states mass gives the effective density of states at 300 K, and can lie under the conductivity mass where a band isn't parabolic.", "Coordinates of k are in the reciprocal axes of the conventional cell.", "The remaining notes are on the crystal's structure and ground state.", "The gap in r²SCAN is typically 20 to 30% too narrow, by our tests."], "values": {"electron_mass_mₑ": 0.55, "electron_masses_by_direction_mₑ": {"at 6° from [10−1]": 0.53, "at 27° from a": 0.56, "at 18° from the normal to the ac plane": 0.57}, "electron_density_of_states_mass_mₑ": 0.54, "effective_density_of_conduction_states_at_300_K_per_cm3": 1e+19, "conduction_bottom_at": "Γ", "distance_to_the_next_conduction_band_eV": 0.75, "hole_mass_mₑ": 9.8, "hole_masses_by_direction_mₑ": {"at 13° from [110]": 5.4, "at 24° from the normal to the bc plane": 10, "at 15° from the normal to the ab plane": 45}, "hole_density_of_states_mass_mₑ": 8.7, "effective_density_of_valence_states_at_300_K_per_cm3": 6.5e+20, "valence_top_at": "zone-boundary point k = (0.5, 0, 0.5)", "distance_to_the_next_valence_band_eV": 0.07}, "structure": {"cell": {"a": 4.787, "b": 7.574, "c": 9.522, "alpha": 89.66, "beta": 89.44, "gamma": 89.46}, "sites": [["Ca", "1a", 0, 0, 0], ["Ca", "1a", 0.0029, 0.2889, 0.503], ["Ca", "1a", 0.9787, 0.7771, 0.3305], ["Ca", "1a", 0.9859, 0.499, 0.8351], ["H", "1a", 0.1876, 0.4575, 0.2306], ["H", "1a", 0.1825, 0.8488, 0.7459], ["H", "1a", 0.4427, 0.8641, 0.1576], ["H", "1a", 0.7981, 0.9232, 0.5889], ["H", "1a", 0.7975, 0.3715, 0.0877], ["Si", "1a", 0.4623, 0.6272, 0.5819], ["Si", "1a", 0.5201, 0.1347, 0.2543], ["Si", "1a", 0.5212, 0.1577, 0.7554], ["B", "1a", 0.4164, 0.9812, 0.5101], ["B", "1a", 0.4211, 0.3115, 0.0112], ["B", "1a", 0.4851, 0.6379, 0.0754], ["B", "1a", 0.5548, 0.7936, 0.8351], ["B", "1a", 0.5621, 0.4896, 0.3172], ["O", "1a", 0.2368, 0.488, 0.6285], ["O", "1a", 0.2423, 0.7994, 0.835], ["O", "1a", 0.2512, 0.487, 0.3244], ["O", "1a", 0.2928, 0.7844, 0.1273], ["O", "1a", 0.2953, 0.8053, 0.523], ["O", "1a", 0.3088, 0.0595, 0.3785], ["O", "1a", 0.3114, 0.2362, 0.8797], ["O", "1a", 0.3131, 0.1949, 0.1264], ["O", "1a", 0.3131, 0.4902, 0.0294], ["O", "1a", 0.3183, 0.0904, 0.6281], ["O", "1a", 0.6629, 0.7097, 0.9612], ["O", "1a", 0.6675, 0.5868, 0.1956], ["O", "1a", 0.6624, 0.6946, 0.7098], ["O", "1a", 0.6698, 0.567, 0.4497], ["O", "1a", 0.6653, 0.9767, 0.8242], ["O", "1a", 0.6792, 0.3067, 0.3151], ["O", "1a", 0.7281, 0.9747, 0.5025], ["O", "1a", 0.7329, 0.3044, 0.0076], ["O", "1a", 0.7335, 0.9846, 0.2028], ["O", "1a", 0.7566, 0.2891, 0.7061]], "relaxed_in": "r²SCAN", "starting_structure": "a calculated one from the Materials Project"}, "ground_state": {"method": "r²SCAN", "program": "dft", "energy_above_hull_meV_per_atom": 2, "magnetic_order": "none"}, "run_times": {"this_property": ["r²SCAN single point with band energies, 6 runs (37 atoms, 32 k-points): from 26 s (bands at 1 k-point) to 2.2 min (bands at 320 k-points) on 16 vCPUs (Intel Xeon), summing to 7.4 min.", "BoltzTraP2, band interpolation and Boltzmann transport (37 atoms, 5 bands, 602 irreducible k-points): 7 s on 4 vCPUs (Intel Xeon).", "Together these used 2.0 vCPU-hours."]}}